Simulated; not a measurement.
{"formula": "Na3NbOF6", "space_group": "P2_12_12_1", "property": "band gap", "method": {"name": "HSE06, without phonons or spin–orbit coupling, but for the values that name the coupling", "program": "dft"}, "notes": ["HSE06's band edges were sought on its k-mesh, at points where the ground state's bands lie at or near their edges, and where its own levels pointed to a narrower gap. So a place that symmetry doesn't fix is usually taken from those bands, and is only rough.", "Coordinates of k are in the reciprocal axes of the conventional cell."], "values": {"band_gap_eV": 7.22, "gap_type": "indirect, but nearly direct", "valence_top_at": "Γ", "conduction_bottom_at": "zone-boundary point k = (0, 0.5, 0)", "least_direct_gap_eV": 7.23, "least_direct_gap_at": "near k = (0, 0.2, 0)", "band_gap_with_spin_orbit_eV": 7.2}, "structure": {"cell": {"a": 5.628, "b": 5.732, "c": 16.765}, "sites": [["Na", "4a", 0.2148, 0.0075, 0.0047], ["Na", "4a", 0.2348, 0.0335, 0.7417], ["Na", "4a", 0.2394, 0.5156, 0.1245], ["Nb", "4a", 0.2454, 0.4907, 0.3749], ["O", "4a", 0.0144, 0.157, 0.6106], ["F", "4a", 0.0534, 0.2505, 0.4388], ["F", "4a", 0.0845, 0.1596, 0.1341], ["F", "4a", 0.0802, 0.2714, 0.2987], ["F", "4a", 0.1319, 0.1765, 0.8764], ["F", "4a", 0.1536, 0.4219, 0.7607], ["F", "4a", 0.2194, 0.6048, 0.4897]], "relaxed_in": "r²SCAN", "starting_structure": "a calculated one from the Materials Project"}, "ground_state": {"method": "r²SCAN", "program": "dft", "energy_above_hull_meV_per_atom": 0, "band_gap_eV": 5.92, "magnetic_order": "none"}, "notes_on_the_results": {"notes": ["The gap with spin–orbit coupling is HSE06's, less the 0.02 eV that the coupling takes from the gap in r²SCAN on this structure."], "on_the_method": {"known_error": "In our tests on 35 oxides of early transition metals to which it gave over 4 eV, HSE06's gap was always wider than the measured one, mostly an edge of absorption, by 1.0 eV on average."}}, "run_times": {"this_property": ["HSE06 single point with band energies (44 atoms, 12 k-points, bands at 9 k-points): 77 s on 16 vCPUs (AMD EPYC).", "r²SCAN+SOC single point with band energies (44 atoms, 18 k-points, with a search for the band edges over many further k-points): 3.4 min on 16 vCPUs (AMD EPYC).", "Together these used 75 vCPU-minutes.", "Of these, the runs added for a study of the band edges with spin–orbit coupling (methods run: r²SCAN+SOC) used 55 vCPU-minutes.", "A calculation may also rest on runs that weren't added for it."]}}